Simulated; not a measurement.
{"formula": "RbMgPO4·6H2O", "space_group": "Pmn2_1", "property": "infrared spectrum", "method": {"name": "r²SCAN+rVV10, from the harmonic vibrations at Γ and the Born charges, with the response to a field in r²SCAN", "program": "dft", "known_error": "In our tests of r²SCAN on 200 measured infrared and Raman lines of 41 crystals, half of the frequencies were within 1.6% and nine in ten within 7%, soft ones worst, but no intensity was compared with a measurement."}, "notes": ["By symmetry, the optical modes are 33A2, seen in Raman spectra alone; and 41A1 + 32B1 + 41B2, seen in both Raman and infrared spectra.", "Only a few kinds of bond are examined in naming a mode's motion, so it may also stretch others.", "The lines are at their harmonic, transverse frequencies, and a negative one is imaginary. Stability away from Γ wasn't calculated. Intensities are areas, averaged over directions and for a mole of the formula as it's written. A relative one has the largest as 100, and is null where symmetry forbids the line. Brackets give the direction of the field that is absorbed. Only the main shares of the kinetic energy are given.", "The remaining notes are on the crystal's structure and ground state.", "The gap in r²SCAN+rVV10 is typically 20 to 30% too narrow, by our tests."], "caution": "Some of these results are doubtful; see the notes after them.", "values": {"infrared_active_lines": 114, "strongest_line_cm-1": 3185, "its_intensity_km_per_mol": 4082, "total_intensity_km_per_mol": 33788, "highest_polar_longitudinal_frequency_cm-1": 3550, "lines": [{"frequency_cm-1": -24, "symmetry": "A2", "relative_intensity": null, "raman_active": true, "kinetic_energy": "O 78%", "motion": "shifts H₂O groups"}, {"frequency_cm-1": 32, "symmetry": "B1 (∥ a)", "relative_intensity": 0, "raman_active": true, "kinetic_energy": "O 60%, Rb 35%"}, {"frequency_cm-1": 33, "symmetry": "A2", "relative_intensity": null, "raman_active": true, "kinetic_energy": "Rb 81%, O 17%"}, {"frequency_cm-1": 45, "symmetry": "A1 (∥ c)", "relative_intensity": 0, "raman_active": true, "kinetic_energy": "Rb 57%, O 30%"}, {"frequency_cm-1": 47, "symmetry": "B2 (∥ b)", "relative_intensity": 0, "raman_active": true, "kinetic_energy": "Rb 76%, O 20%"}, {"frequency_cm-1": 66, "symmetry": "A1 (∥ c)", "relative_intensity": 0, "raman_active": true, "kinetic_energy": "O 49%, Rb 35%"}, {"frequency_cm-1": 66, "symmetry": "B1 (∥ a)", "relative_intensity": 0, "raman_active": true, "kinetic_energy": "O 64%, Rb 31%"}, {"frequency_cm-1": 68, "symmetry": "A2", "relative_intensity": null, "raman_active": true, "kinetic_energy": "O 87%", "motion": "shifts H₂O groups"}, {"frequency_cm-1": 74, "symmetry": "A1 (∥ c)", "relative_intensity": 0, "raman_active": true, "kinetic_energy": "Rb 61%, O 34%"}, {"frequency_cm-1": 85, "symmetry": "B2 (∥ b)", "relative_intensity": 0, "raman_active": true, "kinetic_energy": "Rb 72%, O 22%"}, {"frequency_cm-1": 100, "symmetry": "B1 (∥ a)", "relative_intensity": 0, "raman_active": true, "kinetic_energy": "O 85%"}, {"frequency_cm-1": 107, "symmetry": "B2 (∥ b)", "relative_intensity": 0, "raman_active": true, "kinetic_energy": "O 66%"}, {"frequency_cm-1": 109, "symmetry": "A2", "relative_intensity": null, "raman_active": true, "kinetic_energy": "O 82%"}, {"frequency_cm-1": 114, "symmetry": "A1 (∥ c)", "relative_intensity": 0, "raman_active": true, "kinetic_energy": "O 85%"}, {"frequency_cm-1": 124, "symmetry": "B2 (∥ b)", "relative_intensity": 0, "raman_active": true, "kinetic_energy": "O 82%", "motion": "shifts H₂O groups"}, {"frequency_cm-1": 132, "symmetry": "B1 (∥ a)", "relative_intensity": 0, "raman_active": true, "kinetic_energy": "O 95%"}, {"frequency_cm-1": 137, "symmetry": "A2", "relative_intensity": null, "raman_active": true, "kinetic_energy": "O 91%"}, {"frequency_cm-1": 139, "symmetry": "A1 (∥ c)", "relative_intensity": 0, "raman_active": true, "kinetic_energy": "O 81%", "motion": "shifts H₂O groups"}, {"frequency_cm-1": 145, "symmetry": "B2 (∥ b)", "relative_intensity": 0, "raman_active": true, "kinetic_energy": "O 84%"}, {"frequency_cm-1": 151, "symmetry": "B1 (∥ a)", "relative_intensity": 0, "raman_active": true, "kinetic_energy": "O 91%", "motion": "shifts H₂O groups"}, {"frequency_cm-1": 157, "symmetry": "A1 (∥ c)", "relative_intensity": 0, "raman_active": true, "kinetic_energy": "O 72%"}, {"frequency_cm-1": 163, "symmetry": "A2", "relative_intensity": null, "raman_active": true, "kinetic_energy": "O 88%", "motion": "shifts H₂O groups"}, {"frequency_cm-1": 169, "symmetry": "A1 (∥ c)", "relative_intensity": 0, "raman_active": true, "kinetic_energy": "O 63%, Mg 22%"}, {"frequency_cm-1": 171, "symmetry": "B2 (∥ b)", "relative_intensity": 0, "raman_active": true, "kinetic_energy": "O 77%"}, {"frequency_cm-1": 179, "symmetry": "A2", "relative_intensity": null, "raman_active": true, "kinetic_energy": "O 88%", "motion": "shifts H₂O groups"}, {"frequency_cm-1": 182, "symmetry": "B1 (∥ a)", "relative_intensity": 0, "raman_active": true, "kinetic_energy": "O 87%"}, {"frequency_cm-1": 205, "symmetry": "B2 (∥ b)", "relative_intensity": 3, "raman_active": true, "kinetic_energy": "O 55%, Mg 26%, P 15%"}, {"frequency_cm-1": 218, "symmetry": "A2", "relative_intensity": null, "raman_active": true, "kinetic_energy": "O 91%", "motion": "shifts H₂O groups"}, {"frequency_cm-1": 219, "symmetry": "B1 (∥ a)", "relative_intensity": 3, "raman_active": true, "kinetic_energy": "O 75%, Mg 17%", "motion": "shifts H₂O groups"}, {"frequency_cm-1": 232, "symmetry": "A1 (∥ c)", "relative_intensity": 3, "raman_active": true, "kinetic_energy": "O 69%, Mg 25%", "motion": "shifts H₂O groups"}, {"frequency_cm-1": 235, "symmetry": "B2 (∥ b)", "relative_intensity": 0, "raman_active": true, "kinetic_energy": "O 91%", "motion": "shifts H₂O groups"}, {"frequency_cm-1": 235, "symmetry": "A1 (∥ c)", "relative_intensity": 0, "raman_active": true, "kinetic_energy": "O 79%", "motion": "shifts H₂O groups"}, {"frequency_cm-1": 238, "symmetry": "B2 (∥ b)", "relative_intensity": 2, "raman_active": true, "kinetic_energy": "O 75%, Mg 17%", "motion": "shifts H₂O groups"}, {"frequency_cm-1": 242, "symmetry": "B1 (∥ a)", "relative_intensity": 0, "raman_active": true, "kinetic_energy": "O 82%", "motion": "shifts H₂O groups"}, {"frequency_cm-1": 249, "symmetry": "A2", "relative_intensity": null, "raman_active": true, "kinetic_energy": "O 65%, Mg 26%"}, {"frequency_cm-1": 250, "symmetry": "B2 (∥ b)", "relative_intensity": 0, "raman_active": true, "kinetic_energy": "O 75%, Mg 17%", "motion": "shifts H₂O groups"}, {"frequency_cm-1": 260, "symmetry": "A1 (∥ c)", "relative_intensity": 0, "raman_active": true, "kinetic_energy": "O 85%", "motion": "shifts H₂O groups"}, {"frequency_cm-1": 265, "symmetry": "A2", "relative_intensity": null, "raman_active": true, "kinetic_energy": "O 86%", "motion": "shifts H₂O groups"}, {"frequency_cm-1": 274, "symmetry": "B1 (∥ a)", "relative_intensity": 0, "raman_active": true, "kinetic_energy": "O 86%", "motion": "shifts H₂O groups"}, {"frequency_cm-1": 284, "symmetry": "B2 (∥ b)", "relative_intensity": 0, "raman_active": true, "kinetic_energy": "O 87%", "motion": "shifts H₂O groups"}, {"frequency_cm-1": 287, "symmetry": "A1 (∥ c)", "relative_intensity": 5, "raman_active": true, "kinetic_energy": "O 86%", "motion": "shifts H₂O groups"}, {"frequency_cm-1": 309, "symmetry": "A1 (∥ c)", "relative_intensity": 0, "raman_active": true, "kinetic_energy": "O 90%", "motion": "shifts H₂O groups"}, {"frequency_cm-1": 318, "symmetry": "A2", "relative_intensity": null, "raman_active": true, "kinetic_energy": "O 84%", "motion": "shifts H₂O groups"}, {"frequency_cm-1": 321, "symmetry": "B1 (∥ a)", "relative_intensity": 5, "raman_active": true, "kinetic_energy": "O 88%", "motion": "shifts H₂O groups"}, {"frequency_cm-1": 322, "symmetry": "B2 (∥ b)", "relative_intensity": 3, "raman_active": true, "kinetic_energy": "O 91%", "motion": "shifts H₂O groups"}, {"frequency_cm-1": 334, "symmetry": "A1 (∥ c)", "relative_intensity": 0, "raman_active": true, "kinetic_energy": "O 88%", "motion": "shifts H₂O groups"}, {"frequency_cm-1": 340, "symmetry": "B2 (∥ b)", "relative_intensity": 0, "raman_active": true, "kinetic_energy": "O 83%", "motion": "shifts H₂O groups"}, {"frequency_cm-1": 350, "symmetry": "B1 (∥ a)", "relative_intensity": 1, "raman_active": true, "kinetic_energy": "O 85%", "motion": "shifts H₂O groups"}, {"frequency_cm-1": 370, "symmetry": "A2", "relative_intensity": null, "raman_active": true, "kinetic_energy": "O 91%", "motion": "shifts H₂O groups"}, {"frequency_cm-1": 390, "symmetry": "B2 (∥ b)", "relative_intensity": 2, "raman_active": true, "kinetic_energy": "O 59%, Mg 34%", "motion": "stretches Mg–O"}, {"frequency_cm-1": 393, "symmetry": "A1 (∥ c)", "relative_intensity": 0, "raman_active": true, "kinetic_energy": "O 82%", "motion": "shifts H₂O groups"}, {"frequency_cm-1": 395, "symmetry": "B2 (∥ b)", "relative_intensity": 0, "raman_active": true, "kinetic_energy": "O 84%", "motion": "shifts H₂O groups"}, {"frequency_cm-1": 405, "symmetry": "A1 (∥ c)", "relative_intensity": 0, "raman_active": true, "kinetic_energy": "O 53%, Mg 38%", "motion": "shifts H₂O groups"}, {"frequency_cm-1": 427, "symmetry": "A2", "relative_intensity": null, "raman_active": true, "kinetic_energy": "O 95%", "motion": "bends PO₄ groups"}, {"frequency_cm-1": 440, "symmetry": "B1 (∥ a)", "relative_intensity": 0, "raman_active": true, "kinetic_energy": "O 95%", "motion": "bends PO₄ groups"}, {"frequency_cm-1": 447, "symmetry": "B2 (∥ b)", "relative_intensity": 0, "raman_active": true, "kinetic_energy": "O 65%, Mg 30%", "motion": "stretches Mg–O"}, {"frequency_cm-1": 454, "symmetry": "A1 (∥ c)", "relative_intensity": 1, "raman_active": true, "kinetic_energy": "O 54%, Mg 39%", "motion": "stretches Mg–O"}, {"frequency_cm-1": 477, "symmetry": "B1 (∥ a)", "relative_intensity": 2, "raman_active": true, "kinetic_energy": "O 50%, Mg 41%", "motion": "stretches Mg–O"}, {"frequency_cm-1": 482, "symmetry": "A1 (∥ c)", "relative_intensity": 0, "raman_active": true, "kinetic_energy": "O 91%", "motion": "bends PO₄ groups"}, {"frequency_cm-1": 487, "symmetry": "A2", "relative_intensity": null, "raman_active": true, "kinetic_energy": "O 52%, Mg 40%", "motion": "stretches Mg–O"}, {"frequency_cm-1": 493, "symmetry": "B2 (∥ b)", "relative_intensity": 0, "raman_active": true, "kinetic_energy": "O 69%, Mg 23%", "motion": "stretches Mg–O"}, {"frequency_cm-1": 551, "symmetry": "A1 (∥ c)", "relative_intensity": 0, "raman_active": true, "kinetic_energy": "O 72%, P 23%", "motion": "bends PO₄ groups"}, {"frequency_cm-1": 556, "symmetry": "B2 (∥ b)", "relative_intensity": 2, "raman_active": true, "kinetic_energy": "O 74%, P 22%", "motion": "bends PO₄ groups"}, {"frequency_cm-1": 561, "symmetry": "A2", "relative_intensity": null, "raman_active": true, "kinetic_energy": "O 72%, P 22%", "motion": "bends PO₄ groups"}, {"frequency_cm-1": 566, "symmetry": "B1 (∥ a)", "relative_intensity": 3, "raman_active": true, "kinetic_energy": "O 74%, P 20%", "motion": "bends PO₄ groups"}, {"frequency_cm-1": 575, "symmetry": "A1 (∥ c)", "relative_intensity": 1, "raman_active": true, "kinetic_energy": "O 77%, P 18%", "motion": "bends PO₄ groups"}, {"frequency_cm-1": 578, "symmetry": "B2 (∥ b)", "relative_intensity": 1, "raman_active": true, "kinetic_energy": "O 79%, P 15%", "motion": "bends PO₄ groups"}, {"frequency_cm-1": 588, "symmetry": "B1 (∥ a)", "relative_intensity": 4, "raman_active": true, "kinetic_energy": "H 96%", "motion": "turns H₂O groups"}, {"frequency_cm-1": 593, "symmetry": "A2", "relative_intensity": null, "raman_active": true, "kinetic_energy": "H 94%", "motion": "turns H₂O groups"}, {"frequency_cm-1": 727, "symmetry": "A2", "relative_intensity": null, "raman_active": true, "kinetic_energy": "H 97%", "motion": "turns H₂O groups"}, {"frequency_cm-1": 736, "symmetry": "B1 (∥ a)", "relative_intensity": 3, "raman_active": true, "kinetic_energy": "H 96%", "motion": "turns H₂O groups"}, {"frequency_cm-1": 755, "symmetry": "B2 (∥ b)", "relative_intensity": 0, "raman_active": true, "kinetic_energy": "H 96%", "motion": "turns H₂O groups"}, {"frequency_cm-1": 762, "symmetry": "A1 (∥ c)", "relative_intensity": 4, "raman_active": true, "kinetic_energy": "H 95%", "motion": "turns H₂O groups"}, {"frequency_cm-1": 777, "symmetry": "A1 (∥ c)", "relative_intensity": 13, "raman_active": true, "kinetic_energy": "H 90%", "motion": "turns H₂O groups"}, {"frequency_cm-1": 779, "symmetry": "A2", "relative_intensity": null, "raman_active": true, "kinetic_energy": "H 97%", "motion": "turns H₂O groups"}, {"frequency_cm-1": 779, "symmetry": "B1 (∥ a)", "relative_intensity": 0, "raman_active": true, "kinetic_energy": "H 97%", "motion": "turns H₂O groups"}, {"frequency_cm-1": 802, "symmetry": "B2 (∥ b)", "relative_intensity": 0, "raman_active": true, "kinetic_energy": "H 92%", "motion": "turns H₂O groups"}, {"frequency_cm-1": 802, "symmetry": "B1 (∥ a)", "relative_intensity": 3, "raman_active": true, "kinetic_energy": "H 97%", "motion": "turns H₂O groups"}, {"frequency_cm-1": 804, "symmetry": "A2", "relative_intensity": null, "raman_active": true, "kinetic_energy": "H 95%", "motion": "turns H₂O groups"}, {"frequency_cm-1": 831, "symmetry": "B1 (∥ a)", "relative_intensity": 4, "raman_active": true, "kinetic_energy": "H 97%", "motion": "turns H₂O groups"}, {"frequency_cm-1": 833, "symmetry": "A1 (∥ c)", "relative_intensity": 0, "raman_active": true, "kinetic_energy": "H 92%", "motion": "turns H₂O groups"}, {"frequency_cm-1": 833, "symmetry": "B2 (∥ b)", "relative_intensity": 4, "raman_active": true, "kinetic_energy": "H 91%", "motion": "turns H₂O groups"}, {"frequency_cm-1": 839, "symmetry": "A2", "relative_intensity": null, "raman_active": true, "kinetic_energy": "H 98%", "motion": "turns H₂O groups"}, {"frequency_cm-1": 844, "symmetry": "B1 (∥ a)", "relative_intensity": 0, "raman_active": true, "kinetic_energy": "H 97%", "motion": "turns H₂O groups"}, {"frequency_cm-1": 846, "symmetry": "A2", "relative_intensity": null, "raman_active": true, "kinetic_energy": "H 97%", "motion": "turns H₂O groups"}, {"frequency_cm-1": 853, "symmetry": "A1 (∥ c)", "relative_intensity": 0, "raman_active": true, "kinetic_energy": "H 94%", "motion": "turns H₂O groups"}, {"frequency_cm-1": 870, "symmetry": "B2 (∥ b)", "relative_intensity": 0, "raman_active": true, "kinetic_energy": "H 94%", "motion": "turns H₂O groups"}, {"frequency_cm-1": 904, "symmetry": "A2", "relative_intensity": null, "raman_active": true, "kinetic_energy": "H 91%", "motion": "turns H₂O groups"}, {"frequency_cm-1": 904, "symmetry": "B1 (∥ a)", "relative_intensity": 2, "raman_active": true, "kinetic_energy": "H 89%", "motion": "turns H₂O groups"}, {"frequency_cm-1": 906, "symmetry": "A2", "relative_intensity": null, "raman_active": true, "kinetic_energy": "H 92%", "motion": "turns H₂O groups"}, {"frequency_cm-1": 910, "symmetry": "B2 (∥ b)", "relative_intensity": 0, "raman_active": true, "kinetic_energy": "H 67%, O 30%", "motion": "turns H₂O groups"}, {"frequency_cm-1": 910, "symmetry": "A1 (∥ c)", "relative_intensity": 0, "raman_active": true, "kinetic_energy": "H 69%, O 29%", "motion": "turns H₂O groups"}, {"frequency_cm-1": 916, "symmetry": "B1 (∥ a)", "relative_intensity": 0, "raman_active": true, "kinetic_energy": "H 96%", "motion": "turns H₂O groups"}, {"frequency_cm-1": 929, "symmetry": "A2", "relative_intensity": null, "raman_active": true, "kinetic_energy": "H 93%", "motion": "turns H₂O groups"}, {"frequency_cm-1": 931, "symmetry": "B2 (∥ b)", "relative_intensity": 0, "raman_active": true, "kinetic_energy": "O 52%, H 44%"}, {"frequency_cm-1": 934, "symmetry": "B1 (∥ a)", "relative_intensity": 1, "raman_active": true, "kinetic_energy": "H 94%", "motion": "turns H₂O groups"}, {"frequency_cm-1": 937, "symmetry": "A1 (∥ c)", "relative_intensity": 1, "raman_active": true, "kinetic_energy": "O 54%, H 40%", "motion": "stretches P–O"}, {"frequency_cm-1": 970, "symmetry": "A1 (∥ c)", "relative_intensity": 0, "raman_active": true, "kinetic_energy": "H 56%, O 31%", "motion": "turns H₂O groups"}, {"frequency_cm-1": 973, "symmetry": "B2 (∥ b)", "relative_intensity": 5, "raman_active": true, "kinetic_energy": "H 47%, O 34%, P 19%"}, {"frequency_cm-1": 980, "symmetry": "A1 (∥ c)", "relative_intensity": 0, "raman_active": true, "kinetic_energy": "H 84%", "motion": "turns H₂O groups"}, {"frequency_cm-1": 984, "symmetry": "A1 (∥ c)", "relative_intensity": 3, "raman_active": true, "kinetic_energy": "H 78%", "motion": "turns H₂O groups"}, {"frequency_cm-1": 984, "symmetry": "B2 (∥ b)", "relative_intensity": 0, "raman_active": true, "kinetic_energy": "H 79%, O 17%", "motion": "turns H₂O groups"}, {"frequency_cm-1": 986, "symmetry": "B2 (∥ b)", "relative_intensity": 1, "raman_active": true, "kinetic_energy": "H 88%", "motion": "turns H₂O groups"}, {"frequency_cm-1": 993, "symmetry": "B1 (∥ a)", "relative_intensity": 1, "raman_active": true, "kinetic_energy": "H 94%", "motion": "turns H₂O groups"}, {"frequency_cm-1": 994, "symmetry": "B2 (∥ b)", "relative_intensity": 26, "raman_active": true, "kinetic_energy": "H 50%, O 31%, P 19%"}, {"frequency_cm-1": 995, "symmetry": "A1 (∥ c)", "relative_intensity": 0, "raman_active": true, "kinetic_energy": "H 51%, O 34%, P 16%"}, {"frequency_cm-1": 995, "symmetry": "A2", "relative_intensity": null, "raman_active": true, "kinetic_energy": "H 98%", "motion": "turns H₂O groups"}, {"frequency_cm-1": 1016, "symmetry": "B1 (∥ a)", "relative_intensity": 30, "raman_active": true, "kinetic_energy": "O 51%, P 34%", "motion": "stretches P–O antisymmetrically"}, {"frequency_cm-1": 1023, "symmetry": "A2", "relative_intensity": null, "raman_active": true, "kinetic_energy": "O 49%, P 37%", "motion": "stretches P–O antisymmetrically"}, {"frequency_cm-1": 1042, "symmetry": "A1 (∥ c)", "relative_intensity": 26, "raman_active": true, "kinetic_energy": "O 50%, P 37%", "motion": "stretches P–O antisymmetrically"}, {"frequency_cm-1": 1095, "symmetry": "B2 (∥ b)", "relative_intensity": 1, "raman_active": true, "kinetic_energy": "O 48%, P 36%, H 16%", "motion": "stretches P–O antisymmetrically"}, {"frequency_cm-1": 1667, "symmetry": "A1 (∥ c)", "relative_intensity": 0, "raman_active": true, "kinetic_energy": "H 94%", "motion": "bends H₂O groups"}, {"frequency_cm-1": 1668, "symmetry": "B1 (∥ a)", "relative_intensity": 0, "raman_active": true, "kinetic_energy": "H 94%", "motion": "bends H₂O groups"}, {"frequency_cm-1": 1669, "symmetry": "B2 (∥ b)", "relative_intensity": 0, "raman_active": true, "kinetic_energy": "H 94%", "motion": "bends H₂O groups"}, {"frequency_cm-1": 1679, "symmetry": "A2", "relative_intensity": null, "raman_active": true, "kinetic_energy": "H 94%", "motion": "bends H₂O groups"}, {"frequency_cm-1": 1686, "symmetry": "A2", "relative_intensity": null, "raman_active": true, "kinetic_energy": "H 94%", "motion": "bends H₂O groups"}, {"frequency_cm-1": 1694, "symmetry": "B2 (∥ b)", "relative_intensity": 6, "raman_active": true, "kinetic_energy": "H 94%", "motion": "bends H₂O groups"}, {"frequency_cm-1": 1696, "symmetry": "B1 (∥ a)", "relative_intensity": 3, "raman_active": true, "kinetic_energy": "H 94%", "motion": "bends H₂O groups"}, {"frequency_cm-1": 1696, "symmetry": "A1 (∥ c)", "relative_intensity": 2, "raman_active": true, "kinetic_energy": "H 94%", "motion": "bends H₂O groups"}, {"frequency_cm-1": 1707, "symmetry": "B2 (∥ b)", "relative_intensity": 0, "raman_active": true, "kinetic_energy": "H 94%", "motion": "bends H₂O groups"}, {"frequency_cm-1": 1712, "symmetry": "A1 (∥ c)", "relative_intensity": 0, "raman_active": true, "kinetic_energy": "H 94%", "motion": "bends H₂O groups"}, {"frequency_cm-1": 1730, "symmetry": "A1 (∥ c)", "relative_intensity": 1, "raman_active": true, "kinetic_energy": "H 94%", "motion": "bends H₂O groups"}, {"frequency_cm-1": 1740, "symmetry": "B2 (∥ b)", "relative_intensity": 0, "raman_active": true, "kinetic_energy": "H 94%", "motion": "bends H₂O groups"}, {"frequency_cm-1": 2970, "symmetry": "B1 (∥ a)", "relative_intensity": 87, "raman_active": true, "kinetic_energy": "H 91%", "motion": "stretches O–H antisymmetrically"}, {"frequency_cm-1": 2971, "symmetry": "A2", "relative_intensity": null, "raman_active": true, "kinetic_energy": "H 91%", "motion": "stretches O–H antisymmetrically"}, {"frequency_cm-1": 2976, "symmetry": "A1 (∥ c)", "relative_intensity": 78, "raman_active": true, "kinetic_energy": "H 93%", "motion": "stretches O–H"}, {"frequency_cm-1": 3005, "symmetry": "B2 (∥ b)", "relative_intensity": 0, "raman_active": true, "kinetic_energy": "H 93%", "motion": "stretches O–H"}, {"frequency_cm-1": 3028, "symmetry": "B1 (∥ a)", "relative_intensity": 32, "raman_active": true, "kinetic_energy": "H 93%", "motion": "stretches O–H"}, {"frequency_cm-1": 3029, "symmetry": "A2", "relative_intensity": null, "raman_active": true, "kinetic_energy": "H 93%", "motion": "stretches O–H"}, {"frequency_cm-1": 3040, "symmetry": "A1 (∥ c)", "relative_intensity": 19, "raman_active": true, "kinetic_energy": "H 96%", "motion": "stretches O–H symmetrically"}, {"frequency_cm-1": 3055, "symmetry": "B2 (∥ b)", "relative_intensity": 26, "raman_active": true, "kinetic_energy": "H 95%", "motion": "stretches O–H symmetrically"}, {"frequency_cm-1": 3080, "symmetry": "B1 (∥ a)", "relative_intensity": 47, "raman_active": true, "kinetic_energy": "H 93%", "motion": "stretches O–H"}, {"frequency_cm-1": 3091, "symmetry": "A2", "relative_intensity": null, "raman_active": true, "kinetic_energy": "H 93%", "motion": "stretches O–H"}, {"frequency_cm-1": 3130, "symmetry": "A1 (∥ c)", "relative_intensity": 82, "raman_active": true, "kinetic_energy": "H 91%", "motion": "stretches O–H antisymmetrically"}, {"frequency_cm-1": 3143, "symmetry": "B2 (∥ b)", "relative_intensity": 55, "raman_active": true, "kinetic_energy": "H 93%", "motion": "stretches O–H"}, {"frequency_cm-1": 3147, "symmetry": "A2", "relative_intensity": null, "raman_active": true, "kinetic_energy": "H 95%", "motion": "stretches O–H"}, {"frequency_cm-1": 3162, "symmetry": "A1 (∥ c)", "relative_intensity": 30, "raman_active": true, "kinetic_energy": "H 93%", "motion": "stretches O–H"}, {"frequency_cm-1": 3163, "symmetry": "B1 (∥ a)", "relative_intensity": 7, "raman_active": true, "kinetic_energy": "H 95%", "motion": "stretches O–H"}, {"frequency_cm-1": 3178, "symmetry": "A1 (∥ c)", "relative_intensity": 0, "raman_active": true, "kinetic_energy": "H 95%", "motion": "stretches O–H"}, {"frequency_cm-1": 3185, "symmetry": "B2 (∥ b)", "relative_intensity": 100, "raman_active": true, "kinetic_energy": "H 94%", "motion": "stretches O–H"}, {"frequency_cm-1": 3223, "symmetry": "B2 (∥ b)", "relative_intensity": 7, "raman_active": true, "kinetic_energy": "H 95%", "motion": "stretches O–H symmetrically"}, {"frequency_cm-1": 3231, "symmetry": "B1 (∥ a)", "relative_intensity": 32, "raman_active": true, "kinetic_energy": "H 94%", "motion": "stretches O–H"}, {"frequency_cm-1": 3238, "symmetry": "A2", "relative_intensity": null, "raman_active": true, "kinetic_energy": "H 94%", "motion": "stretches O–H"}, {"frequency_cm-1": 3311, "symmetry": "A1 (∥ c)", "relative_intensity": 2, "raman_active": true, "kinetic_energy": "H 96%", "motion": "stretches O–H symmetrically"}, {"frequency_cm-1": 3323, "symmetry": "B2 (∥ b)", "relative_intensity": 8, "raman_active": true, "kinetic_energy": "H 94%", "motion": "stretches O–H"}, {"frequency_cm-1": 3533, "symmetry": "A1 (∥ c)", "relative_intensity": 7, "raman_active": true, "kinetic_energy": "H 94%", "motion": "stretches O–H"}, {"frequency_cm-1": 3538, "symmetry": "B2 (∥ b)", "relative_intensity": 15, "raman_active": true, "kinetic_energy": "H 94%", "motion": "stretches O–H"}]}, "structure": {"cell": {"a": 6.735, "b": 6.105, "c": 11.235}, "sites": [["Rb", "2a", 0, 0.1615, 0.0104], ["Mg", "2a", 0, 0.1063, 0.3579], ["H", "2a", 0, 0.6543, 0.3903], ["H", "2a", 0, 0.7641, 0.5201], ["H", "4b", 0.1188, 0.4864, 0.2376], ["H", "4b", 0.2032, 0.2897, 0.5456], ["H", "4b", 0.1762, 0.6922, 0.925], ["H", "4b", 0.1737, 0.9015, 0.7117], ["H", "4b", 0.2523, 0.8524, 0.2247], ["P", "2a", 0, 0.5194, 0.7218], ["O", "2a", 0, 0.421, 0.2774], ["O", "2a", 0, 0.5451, 0.8576], ["O", "2a", 0, 0.7483, 0.6616], ["O", "2a", 0, 0.7939, 0.4325], ["O", "4b", 0.1882, 0.3965, 0.6805], ["O", "4b", 0.2144, 0.0062, 0.2409], ["O", "4b", 0.2258, 0.2153, 0.4682]], "relaxed_in": "r²SCAN+rVV10", "starting_structure": "a measured one from the Crystallography Open Database"}, "ground_state": {"method": "r²SCAN+rVV10", "program": "dft", "energy_above_hull_meV_per_atom": 0, "magnetic_order": "none"}, "notes_on_the_results": {"notes": ["The second strongest line, at 2970 cm⁻¹, is 87% as strong as the strongest, so a small error could make them change places.", "The Born charges, as means over directions and each element's atoms, are 1.22 for Rb, 2.03 for Mg, 0.69 for H, 3.24 for P and −1.47 for O. A line's dipole needn't follow from the mean Born charges, since their principal values run from 0.22 to 1.64 for H and from −2.54 to −0.88 for O.", "The polar mode at 32 cm⁻¹ is so soft that a small error in the forces would move it far.", "The lowest vibration at Γ, at 24i cm⁻¹, is too near zero to tell whether the crystal would distort.", "A proton lies in a short hydrogen bond, which harmonic vibrations describe poorly."]}, "run_times": {"this_property": ["r²SCAN+rVV10 finite-difference Γ-point phonons with their ground state (50 atoms, 24 k-points): 13 min on 16 vCPUs (Intel Xeon).", "r²SCAN DFPT permittivity and Born charges with their ground state (50 atoms, 24 k-points, further k-points of its own for the field's response): 55 s on 16 vCPUs (Intel Xeon).", "Together these used 3.8 vCPU-hours."]}}